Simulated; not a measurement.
{"formula": "K3Si(NO3)F6", "space_group": "P6_3/mmc", "property": "infrared spectrum", "method": {"name": "r²SCAN, from the harmonic vibrations at Γ and the Born charges", "program": "dft", "known_error": "In our tests of r²SCAN on 200 measured infrared and Raman lines of 41 crystals, half of the frequencies were within 1.6% and nine in ten within 7%, soft ones worst, but no intensity was compared with a measurement."}, "notes": ["By symmetry, the optical modes are 4A1g + 5E1g + 8E2g, seen in Raman spectra alone; 6A2u + 8E1u, seen in infrared spectra alone; and A1u + 2A2g + 6B1g + 2B1u + B2g + 5B2u + 6E2u, seen in neither.", "Only a few kinds of bond are examined in naming a mode's motion, so it may also stretch others.", "The lines are at their harmonic, transverse frequencies. Stability away from Γ wasn't calculated. Intensities are areas, averaged over directions and for a mole of the formula as it's written. A relative one has the largest as 100, and is null where symmetry forbids the line. Brackets give the direction of the field that is absorbed. Only the main shares of the kinetic energy are given.", "The remaining notes are on the crystal's structure and ground state.", "The gap in r²SCAN is typically 20 to 30% too narrow, by our tests."], "values": {"infrared_active_lines": 14, "strongest_line_cm-1": 1390, "its_intensity_km_per_mol": 1690, "total_intensity_km_per_mol": 4222, "highest_polar_longitudinal_frequency_cm-1": 1429, "lines": [{"frequency_cm-1": 36, "symmetry": "E2u", "relative_intensity": null, "raman_active": false, "kinetic_energy": "F 54%, K 31%", "motion": "shifts SiF₆ groups"}, {"frequency_cm-1": 45, "symmetry": "E1g", "relative_intensity": null, "raman_active": true, "kinetic_energy": "F 92%", "motion": "turns SiF₆ groups"}, {"frequency_cm-1": 52, "symmetry": "E2g", "relative_intensity": null, "raman_active": true, "kinetic_energy": "O 43%, K 29%, F 16%", "motion": "shifts NO₃ groups"}, {"frequency_cm-1": 53, "symmetry": "E2g", "relative_intensity": null, "raman_active": true, "kinetic_energy": "F 79%", "motion": "turns SiF₆ groups"}, {"frequency_cm-1": 66, "symmetry": "E1u (⊥ c)", "relative_intensity": 0, "raman_active": false, "kinetic_energy": "O 35%, K 30%, F 20%"}, {"frequency_cm-1": 73, "symmetry": "B2u", "relative_intensity": null, "raman_active": false, "kinetic_energy": "K 51%, F 41%"}, {"frequency_cm-1": 87, "symmetry": "A2g", "relative_intensity": null, "raman_active": false, "kinetic_energy": "F 99%", "motion": "turns SiF₆ groups"}, {"frequency_cm-1": 88, "symmetry": "A2u (∥ c)", "relative_intensity": 7, "raman_active": false, "kinetic_energy": "K 68%"}, {"frequency_cm-1": 89, "symmetry": "B2g", "relative_intensity": null, "raman_active": false, "kinetic_energy": "F 100%", "motion": "turns SiF₆ groups"}, {"frequency_cm-1": 96, "symmetry": "B1g", "relative_intensity": null, "raman_active": false, "kinetic_energy": "K 65%, O 27%"}, {"frequency_cm-1": 107, "symmetry": "B1g", "relative_intensity": null, "raman_active": false, "kinetic_energy": "K 73%, O 20%"}, {"frequency_cm-1": 109, "symmetry": "A2u (∥ c)", "relative_intensity": 3, "raman_active": false, "kinetic_energy": "K 92%"}, {"frequency_cm-1": 115, "symmetry": "A1g", "relative_intensity": null, "raman_active": true, "kinetic_energy": "K 100%"}, {"frequency_cm-1": 127, "symmetry": "E1g", "relative_intensity": null, "raman_active": true, "kinetic_energy": "K 95%"}, {"frequency_cm-1": 129, "symmetry": "E2g", "relative_intensity": null, "raman_active": true, "kinetic_energy": "K 93%"}, {"frequency_cm-1": 138, "symmetry": "E2u", "relative_intensity": null, "raman_active": false, "kinetic_energy": "K 68%, F 27%"}, {"frequency_cm-1": 138, "symmetry": "E1u (⊥ c)", "relative_intensity": 18, "raman_active": false, "kinetic_energy": "K 68%, F 26%"}, {"frequency_cm-1": 139, "symmetry": "A2u (∥ c)", "relative_intensity": 0, "raman_active": false, "kinetic_energy": "O 44%, F 31%", "motion": "shifts NO₃ groups"}, {"frequency_cm-1": 146, "symmetry": "B2u", "relative_intensity": null, "raman_active": false, "kinetic_energy": "K 49%, F 36%, Si 15%"}, {"frequency_cm-1": 154, "symmetry": "B1g", "relative_intensity": null, "raman_active": false, "kinetic_energy": "K 61%, O 29%"}, {"frequency_cm-1": 169, "symmetry": "E2u", "relative_intensity": null, "raman_active": false, "kinetic_energy": "O 100%", "motion": "turns NO₃ groups"}, {"frequency_cm-1": 171, "symmetry": "E1g", "relative_intensity": null, "raman_active": true, "kinetic_energy": "O 96%", "motion": "turns NO₃ groups"}, {"frequency_cm-1": 177, "symmetry": "E1u (⊥ c)", "relative_intensity": 6, "raman_active": false, "kinetic_energy": "K 65%, O 27%"}, {"frequency_cm-1": 177, "symmetry": "E2g", "relative_intensity": null, "raman_active": true, "kinetic_energy": "K 65%, O 27%"}, {"frequency_cm-1": 180, "symmetry": "B1u", "relative_intensity": null, "raman_active": false, "kinetic_energy": "O 100%", "motion": "turns NO₃ groups"}, {"frequency_cm-1": 181, "symmetry": "A2g", "relative_intensity": null, "raman_active": false, "kinetic_energy": "O 99%", "motion": "turns NO₃ groups"}, {"frequency_cm-1": 264, "symmetry": "E1u (⊥ c)", "relative_intensity": 0, "raman_active": false, "kinetic_energy": "F 100%", "motion": "bends SiF₆ groups"}, {"frequency_cm-1": 264, "symmetry": "E2u", "relative_intensity": null, "raman_active": false, "kinetic_energy": "F 100%", "motion": "bends SiF₆ groups"}, {"frequency_cm-1": 270, "symmetry": "A1u", "relative_intensity": null, "raman_active": false, "kinetic_energy": "F 100%", "motion": "bends SiF₆ groups"}, {"frequency_cm-1": 270, "symmetry": "B1u", "relative_intensity": null, "raman_active": false, "kinetic_energy": "F 100%", "motion": "bends SiF₆ groups"}, {"frequency_cm-1": 402, "symmetry": "B1g", "relative_intensity": null, "raman_active": false, "kinetic_energy": "F 100%", "motion": "bends SiF₆ groups"}, {"frequency_cm-1": 402, "symmetry": "A1g", "relative_intensity": null, "raman_active": true, "kinetic_energy": "F 100%", "motion": "bends SiF₆ groups"}, {"frequency_cm-1": 403, "symmetry": "E2g", "relative_intensity": null, "raman_active": true, "kinetic_energy": "F 100%", "motion": "bends SiF₆ groups"}, {"frequency_cm-1": 403, "symmetry": "E1g", "relative_intensity": null, "raman_active": true, "kinetic_energy": "F 100%", "motion": "bends SiF₆ groups"}, {"frequency_cm-1": 476, "symmetry": "E1u (⊥ c)", "relative_intensity": 9, "raman_active": false, "kinetic_energy": "F 81%, Si 19%", "motion": "bends SiF₆ groups"}, {"frequency_cm-1": 476, "symmetry": "E2u", "relative_intensity": null, "raman_active": false, "kinetic_energy": "F 81%, Si 19%", "motion": "bends SiF₆ groups"}, {"frequency_cm-1": 476, "symmetry": "A2u (∥ c)", "relative_intensity": 4, "raman_active": false, "kinetic_energy": "F 83%, Si 17%", "motion": "bends SiF₆ groups"}, {"frequency_cm-1": 485, "symmetry": "B2u", "relative_intensity": null, "raman_active": false, "kinetic_energy": "F 88%", "motion": "bends SiF₆ groups"}, {"frequency_cm-1": 487, "symmetry": "E2g", "relative_intensity": null, "raman_active": true, "kinetic_energy": "F 100%", "motion": "stretches Si–F antisymmetrically"}, {"frequency_cm-1": 488, "symmetry": "E1g", "relative_intensity": null, "raman_active": true, "kinetic_energy": "F 100%", "motion": "stretches Si–F antisymmetrically"}, {"frequency_cm-1": 652, "symmetry": "B1g", "relative_intensity": null, "raman_active": false, "kinetic_energy": "F 100%", "motion": "stretches Si–F symmetrically"}, {"frequency_cm-1": 652, "symmetry": "A1g", "relative_intensity": null, "raman_active": true, "kinetic_energy": "F 100%", "motion": "stretches Si–F symmetrically"}, {"frequency_cm-1": 722, "symmetry": "E1u (⊥ c)", "relative_intensity": 12, "raman_active": false, "kinetic_energy": "O 80%", "motion": "bends NO₃ groups"}, {"frequency_cm-1": 723, "symmetry": "E2g", "relative_intensity": null, "raman_active": true, "kinetic_energy": "O 94%", "motion": "bends NO₃ groups"}, {"frequency_cm-1": 730, "symmetry": "E2u", "relative_intensity": null, "raman_active": false, "kinetic_energy": "Si 62%, F 38%", "motion": "stretches Si–F antisymmetrically"}, {"frequency_cm-1": 730, "symmetry": "E1u (⊥ c)", "relative_intensity": 58, "raman_active": false, "kinetic_energy": "Si 53%, F 33%", "motion": "stretches Si–F antisymmetrically"}, {"frequency_cm-1": 756, "symmetry": "A2u (∥ c)", "relative_intensity": 33, "raman_active": false, "kinetic_energy": "Si 61%, F 37%", "motion": "stretches Si–F antisymmetrically"}, {"frequency_cm-1": 809, "symmetry": "B2u", "relative_intensity": null, "raman_active": false, "kinetic_energy": "Si 64%, F 36%", "motion": "stretches Si–F antisymmetrically"}, {"frequency_cm-1": 830, "symmetry": "A2u (∥ c)", "relative_intensity": 0, "raman_active": false, "kinetic_energy": "N 75%, O 23%", "motion": "bends NO₃ groups"}, {"frequency_cm-1": 831, "symmetry": "B1g", "relative_intensity": null, "raman_active": false, "kinetic_energy": "N 76%, O 24%", "motion": "bends NO₃ groups"}, {"frequency_cm-1": 1078, "symmetry": "A1g", "relative_intensity": null, "raman_active": true, "kinetic_energy": "O 100%", "motion": "stretches N–O symmetrically"}, {"frequency_cm-1": 1078, "symmetry": "B2u", "relative_intensity": null, "raman_active": false, "kinetic_energy": "O 100%", "motion": "stretches N–O symmetrically"}, {"frequency_cm-1": 1389, "symmetry": "E2g", "relative_intensity": null, "raman_active": true, "kinetic_energy": "N 72%, O 28%", "motion": "stretches N–O antisymmetrically"}, {"frequency_cm-1": 1390, "symmetry": "E1u (⊥ c)", "relative_intensity": 100, "raman_active": false, "kinetic_energy": "N 72%, O 28%", "motion": "stretches N–O antisymmetrically"}]}, "structure": {"cell": {"a": 5.588, "c": 14.282}, "sites": [["K", "2b", 0, 0, 0.25], ["K", "4f", "1/3", "2/3", 0.5902], ["Si", "2a", 0, 0, 0], ["N", "2c", "1/3", "2/3", 0.25], ["O", "6h", 0.4629, 0.9258, 0.25], ["F", "12k", 0.1431, 0.2862, 0.0684]], "relaxed_in": "r²SCAN", "starting_structure": "a calculated one from the Materials Project"}, "ground_state": {"method": "r²SCAN", "program": "dft", "energy_above_hull_meV_per_atom": 0, "magnetic_order": "none"}, "notes_on_the_results": {"notes": ["The Born charges, as means over directions and each element's atoms, are 1.20 for K, 3.34 for Si, 1.87 for N, −1.04 for O and −0.95 for F. A line's dipole needn't follow from the mean Born charges, since their principal values run from 0.20 to 2.71 for N and from −1.95 to −0.40 for O."]}, "run_times": {"this_property": ["r²SCAN DFPT Γ-point phonons, permittivity and Born charges with their ground state (28 atoms, 32 k-points, further k-points of its own for the field's response): 52 s on 16 vCPUs (AMD EPYC)."]}}